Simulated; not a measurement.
{"formula": "C6H8O4Zn", "space_group": "P-1", "property": "effective masses", "method": {"name": "r²SCAN+rVV10 without spin–orbit coupling or phonons, as the bare bands' conductivity masses, averaged over each edge's carriers at 300 K", "program": "The DFT code and BoltzTraP2 26.3.1"}, "notes": ["A carrier's mass is the harmonic mean over directions.", "The distance to the next band is the least at one k-point, among the states within 0.1 eV of the edge.", "A density-of-states mass gives the effective density of states at 300 K, and can lie under the conductivity mass where a band isn't parabolic.", "The remaining notes are on the crystal's structure and ground state.", "Another structure of this formula may hold other molecules, as an isomer does, and then isn't a form of the same compound.", "The gap in r²SCAN+rVV10 is typically 20 to 30% too narrow, by our tests."], "caution": "Some of these results are doubtful; see the notes after them.", "values": {"electron_mass_mₑ": 4.6, "electron_masses_by_direction_mₑ": {"at 19° from [1−1−1]": 2.4, "at 17° from [01−1]": 6.7, "at 33° from [111]": 11}, "electron_mass_within_layers_mₑ": 4.7, "electron_density_of_states_mass_mₑ": 4.8, "effective_density_of_conduction_states_at_300_K_per_cm3": 2.6e+20, "conduction_bottom_at": "Γ", "distance_to_the_next_conduction_band_eV": 0.05, "hole_mass_mₑ": 5.8, "hole_masses_by_direction_mₑ": {"at 20° from [1−10]": 3.1, "at 33° from [110]": 8.0, "at 13° from [101]": 14}, "hole_mass_within_layers_mₑ": 4.7, "hole_density_of_states_mass_mₑ": 5.0, "effective_density_of_valence_states_at_300_K_per_cm3": 2.8e+20, "valence_top_at": "Γ", "distance_to_the_next_valence_band_eV": 0.09}, "structure": {"cell": {"a": 4.813, "b": 6.594, "c": 11.42, "alpha": 106.17, "beta": 94.13, "gamma": 94.55}, "sites": [["Zn", "2i", 0.2445, 0.2034, 0.0883], ["H", "2i", 0.0859, 0.8032, 0.3346], ["H", "2i", 0.0866, 0.8377, 0.6154], ["H", "2i", 0.1971, 0.4491, 0.5663], ["H", "2i", 0.2551, 1.0009, 0.5372], ["H", "2i", 0.4333, 0.9569, 0.6683], ["H", "2i", 0.4989, 0.3118, 0.5633], ["H", "2i", 0.5087, 0.3539, 0.7851], ["H", "2i", 0.5209, 0.5831, 0.6439], ["C", "2i", 0.0496, 0.1223, 0.827], ["C", "2i", 0.1137, 0.174, 0.7097], ["C", "2i", 0.1933, 0.5639, 0.8187], ["C", "2i", 0.2304, 0.9803, 0.6275], ["C", "2i", 0.3149, 0.3761, 0.7367], ["C", "2i", 0.3867, 0.4334, 0.6206], ["O", "2i", 0.0694, 0.4508, 0.1783], ["O", "2i", 0.1678, 0.0022, 0.1788], ["O", "2i", 0.2219, 0.2008, 0.9199], ["O", "2i", 0.3469, 0.7313, 0.8766]], "relaxed_in": "r²SCAN+rVV10", "starting_structure": "a measured one from the Crystallography Open Database"}, "ground_state": {"method": "r²SCAN+rVV10", "program": "dft", "energy_above_hull_meV_per_atom": 102, "magnetic_order": "none"}, "notes_on_the_results": {"notes": ["The remaining notes are on the crystal's structure and ground state.", "Another structure of this formula, a measured one (COD 4106603) in space group P2/c, lies 7 meV per atom below the crystal."], "on_the_method": {"known_error": "We have no test on bands as narrow as its electrons' and holes', whose masses depend strongly on the functional, and whose real carriers often hop as small polarons."}}, "run_times": {"this_property": ["r²SCAN+rVV10 single point with band energies, 5 runs (38 atoms, 30 k-points): from 9 s (bands at 55 k-points) to 26 s (bands at 320 k-points) on 16 vCPUs (AMD EPYC), summing to 88 s.", "BoltzTraP2, band interpolation and Boltzmann transport (38 atoms, 10 bands, 414 irreducible k-points): 7 s on 4 vCPUs (Intel Xeon).", "Together these used 24 vCPU-minutes."]}}